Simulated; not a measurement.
{"material": "amorphous Ta₅₅Zr₃₁Ti₁₄ oxide", "family": "optical oxide films and glasses", "design": {"base": "Ta", "second": "Zr", "second_percent": 31, "third": "Ti", "third_percent": 14, "fourth": null, "fourth_percent": 0}, "nominal_atomic_percent": {"O": 69.47, "Ta": 16.79, "Ti": 4.27, "Zr": 9.47}, "method": "One cell of this glass, which learned potentials quenched from the melt and DFT then relaxed. One cell's values scatter about the glass's. Springs kept the hot anions from pairing. So fast a quench leaves more disorder than a real glass has, and the composition may really crystallise or unmix. VASP then calculated the cells in r²SCAN+rVV10 at one k-point, without spin. A cell counts as relaxed if no force is over 0.15 eV/Å. A learned potential proposes how the ions follow a strain or a field, and directions in which it slides are pinned. That can leave one cell's modulus a fifth too high. The moduli are Voigt's averages, an upper bound. Neighbours are counted within 1.32 times the cation's usual distance to its three nearest anions, and their means are over the cations. The mean bond length averages each kind of bond's median. The formation energy is from the elements' crystals and molecules, whose runs had their own cutoff and k-meshes, with no correction. The electrons' responses are plain r²SCAN's. The spectrum is of independent electrons on a finer mesh, with the empty bands raised by HSE06's shift. Tauc's line is fitted where α is 30,000 to 200,000 per cm, and no gap is given where it ends well below the cells' lowest transitions. The index is at 633 nm, from ε∞ in a finite field, with that spectrum's dispersion.", "check_against_measurements": {"summary": "Against measurements on dense films and bulk glasses of oxides and oxynitrides, this method's mean error, and its root-mean-square error in a change, were: density 1% low and 5% (45 cases); Young's modulus 18% low and 21% (29 cases); index 1% high and 3% (34 cases); dielectric constant κ 3% low and 37% (76 cases); Tauc gap 13% low and 23% (31 cases, and 1 with no value). Over amorphous materials of all sorts, they were 1% high and 2% for 50 bond lengths, and 1% high and 13% for 53 coordination numbers. No formation energy or thermal conductivity was compared.", "properties": {"density": {"bar": "met", "least_change_taken_as_resolved": "12%"}, "Young's modulus": {"bar": "missed, with an error in a change of 21% (23% among films), against a bar of 11% and 64% for predicting no change", "least_change_taken_as_resolved": "26%"}, "refractive index": {"bar": "missed, with an error in a change of 4.1% among films, against a bar of 3.5% and 19% for predicting no change", "least_change_taken_as_resolved": "7%"}, "dielectric constant κ": {"bar": "missed, with an error in a change of 37% (45% among films), against a bar of 15% and 90% for predicting no change", "least_change_taken_as_resolved": "57%"}, "Tauc gap": {"bar": "missed, with an error in a change of 23%, against a bar of 9% and 39% for predicting no change", "least_change_taken_as_resolved": "26%"}, "mean bond length": {"bar": "missed, with an error in a change of 2.7% among films, against a bar of 2% and 22% for predicting no change", "least_change_taken_as_resolved": "4%"}, "mean coordination number": {"bar": "missed, with an error in a change of 13% (15% among films), against a bar of 10% and 69% for predicting no change", "least_change_taken_as_resolved": "17%"}}}, "known_limit": "In the comparison with measurements, five of nine films with much La or Zr had a calculated κ of 1.6 to 1.8 times the measured one, though two of LaLuO₃ had a third too little. So a rise in κ that comes from adding either may not be real.", "atoms_in_the_cell": {"O": 71, "Ta": 18, "Ti": 4, "Zr": 9}, "density_g_per_cm3": 6.713, "mean_coordination": 5.774, "mean_bond_length_angstrom": 2.014, "formation_energy_ev_per_atom": -3.216, "failures": ["It gave no elastic constants. They came out unstable, which this method's noise can cause."], "structure_from_the_learned_potential": {"cubic_cell_side_angstrom": 11.042, "positions_angstrom": {"O": [[3.039, 1.974, 1.685], [3.646, 8.726, 2.584], [2.898, 0.152, 5.63], [0.755, 3.876, 6.057], [9.278, 4.73, 5.903], [5.259, 4.278, 9.012], [6.69, 5.56, 3.661], [3.625, 6.115, 4.573], [2.367, 2.442, 4.394], [7.298, 2.128, 8.118], [9.557, 8.907, 3.297], [6.916, 6.119, 10.934], [6.874, 4.956, 6.48], [10.022, 2.918, 7.82], [5.089, 9.511, 4.971], [2.221, 10.755, 8.4], [4.482, 0.483, 3.387], [1.434, 8.406, 7.474], [2.078, 7.127, 0.524], [7.23, 9.337, 8.532], [7.317, 7.671, 5.609], [9.706, 0.077, 1.417], [10.815, 9.223, 9.587], [1.332, 3.394, 9.334], [9.699, 3.673, 10.695], [0.815, 7.566, 3.077], [3.132, 5.756, 7.991], [5.756, 0.489, 9.095], [0.851, 6.444, 5.449], [3.141, 4.069, 10.89], [4.562, 3.372, 3.906], [2.827, 2.403, 7.25], [0.609, 0.981, 6.964], [4.511, 4.141, 6.323], [7.732, 7.822, 1.884], [1.871, 10.88, 3.124], [4.616, 7.13, 6.495], [8.561, 9.384, 0.065], [6.705, 10.147, 2.546], [8.314, 2.379, 5.502], [5.302, 3.884, 1.697], [5.642, 1.431, 0.654], [9.321, 0.062, 8.363], [3.337, 9.666, 10.715], [0.711, 0.993, 10.484], [3.433, 1.433, 10.059], [5.189, 6.395, 1.777], [9.887, 7.794, 6.814], [2.383, 8.784, 5.212], [8.171, 0.984, 10.405], [4.065, 6.466, 10.322], [9.485, 6.435, 4.294], [6.266, 6.968, 8.326], [0.199, 4.79, 3.118], [2.885, 5.165, 2.333], [8.986, 3.078, 2.418], [4.508, 9.521, 7.941], [5.377, 1.4, 5.749], [0.675, 2.631, 1.464], [6.726, 1.817, 3.248], [0.028, 9.956, 5.574], [9.171, 6.894, 9.658], [7.036, 3.671, 10.724], [5.76, 8.676, 11.009], [10.793, 1.745, 3.914], [0.508, 5.231, 0.546], [8.875, 5.405, 1.308], [7.17, 10.505, 6.29], [8.209, 4.712, 8.612], [8.488, 0.043, 3.884], [0.635, 6.189, 8.754]], "Ta": [[8.907, 1.843, 3.826], [5.05, 2.06, 2.345], [6.667, 1.913, 10.189], [1.324, 6.152, 2.023], [3.829, 10.682, 9.281], [0.942, 2.708, 7.517], [5.138, 5.471, 7.59], [3.424, 9.886, 4.008], [2.028, 2.309, 10.88], [1.554, 10.313, 6.618], [1.47, 1.639, 3.026], [3.901, 2.465, 5.687], [7.558, 0.109, 7.987], [4.529, 5.229, 3.306], [8.477, 9.772, 2.06], [7.826, 6.008, 5.146], [8.403, 3.497, 7.217], [10.605, 7.694, 8.506]], "Ti": [[7.272, 6.214, 1.829], [10.235, 3.937, 1.345], [10.898, 5.049, 4.92], [8.551, 5.066, 10.354]], "Zr": [[5.955, 8.591, 6.932], [10.702, 8.204, 4.715], [2.567, 7.023, 6.426], [7.34, 8.045, 10.11], [2.148, 5.618, 9.965], [10.039, 10.893, 10.431], [6.379, 0.007, 4.386], [5.119, 4.866, 10.96], [4.054, 8.061, 0.698]]}}, "structure_relaxed_by_dft": {"cubic_cell_side_angstrom": 11.017, "positions_angstrom": {"O": [[3.047, 1.966, 1.691], [3.646, 8.703, 2.577], [2.904, 0.171, 5.63], [0.761, 3.846, 6.059], [9.278, 4.74, 5.925], [5.249, 4.22, 9.013], [6.688, 5.545, 3.655], [3.602, 6.085, 4.587], [2.351, 2.443, 4.391], [7.27, 2.14, 8.107], [9.57, 8.873, 3.221], [6.905, 6.122, 10.921], [6.856, 4.931, 6.461], [10.0, 2.909, 7.84], [5.075, 9.465, 4.949], [2.202, 10.702, 8.391], [4.472, 0.478, 3.393], [1.388, 8.358, 7.454], [2.078, 7.109, 0.525], [7.225, 9.318, 8.505], [7.304, 7.674, 5.558], [9.676, 0.145, 1.411], [10.746, 9.218, 9.509], [1.362, 3.437, 9.323], [9.678, 3.679, 10.663], [0.858, 7.557, 3.1], [3.123, 5.724, 7.973], [5.747, 0.477, 9.072], [0.833, 6.415, 5.454], [3.15, 4.057, 10.889], [4.568, 3.348, 3.921], [2.827, 2.368, 7.262], [0.598, 0.968, 6.956], [4.506, 4.08, 6.345], [7.698, 7.836, 1.841], [1.856, 10.855, 3.12], [4.622, 7.072, 6.488], [8.544, 9.409, 0.054], [6.671, 10.127, 2.51], [8.3, 2.359, 5.509], [5.305, 3.888, 1.726], [5.615, 1.448, 0.645], [9.266, 0.105, 8.338], [3.28, 9.644, 10.702], [0.689, 1.052, 10.371], [3.427, 1.418, 10.039], [5.187, 6.386, 1.778], [9.82, 7.734, 6.769], [2.392, 8.773, 5.235], [8.16, 1.047, 10.412], [4.068, 6.454, 10.281], [9.474, 6.39, 4.245], [6.28, 6.934, 8.314], [0.241, 4.766, 3.109], [2.908, 5.138, 2.328], [8.972, 3.13, 2.443], [4.502, 9.489, 7.911], [5.396, 1.363, 5.76], [0.68, 2.621, 1.442], [6.73, 1.807, 3.235], [0.013, 9.924, 5.554], [9.15, 6.882, 9.646], [7.015, 3.688, 10.74], [5.726, 8.699, 10.936], [10.744, 1.745, 3.905], [0.531, 5.211, 0.552], [8.89, 5.431, 1.303], [7.165, 10.431, 6.245], [8.166, 4.715, 8.603], [8.476, 0.014, 3.877], [0.614, 6.157, 8.74]], "Ta": [[8.84, 1.841, 3.806], [5.022, 2.056, 2.335], [6.645, 1.945, 10.143], [1.349, 6.138, 2.036], [3.819, 10.647, 9.268], [0.941, 2.692, 7.532], [5.134, 5.43, 7.584], [3.409, 9.869, 3.998], [2.03, 2.327, 10.867], [1.538, 10.282, 6.605], [1.434, 1.64, 3.028], [3.888, 2.399, 5.684], [7.502, 0.115, 7.933], [4.549, 5.211, 3.318], [8.463, 9.789, 2.042], [7.827, 6.0, 5.146], [8.389, 3.5, 7.205], [10.579, 7.674, 8.452]], "Ti": [[7.276, 6.215, 1.836], [10.207, 3.955, 1.339], [10.89, 5.008, 4.913], [8.53, 5.077, 10.326]], "Zr": [[5.953, 8.546, 6.915], [10.659, 8.177, 4.687], [2.569, 6.986, 6.4], [7.331, 8.044, 10.093], [2.13, 5.594, 9.94], [10.007, 10.914, 10.375], [6.366, 10.994, 4.371], [5.108, 4.857, 10.949], [4.043, 8.053, 0.685]]}}, "run_times": ["melt and quench on the learned potential PET-MAD-S 1.6 (with VASP's single points, to correct its pressure), 6 runs (98 to 102 atoms): 5,520 to 7,602 s each on 4 vCPUs (AMD EPYC).", "r²SCAN+rVV10 relaxation in VASP, 6 runs (98 to 102 atoms): 397 to 1,323 s each on 16 vCPUs (AMD EPYC, Intel Xeon).", "r²SCAN response to a field in VASP, 4 runs (98 to 102 atoms): 1,607 to 2,631 s each on 16 vCPUs (AMD EPYC).", "r²SCAN+rVV10 force constants in VASP, 4 runs (98 to 102 atoms): 712 to 966 s each on 16 vCPUs (AMD EPYC, Intel Xeon).", "r²SCAN+rVV10 elastic constants in VASP, 5 runs (98 to 102 atoms): 1,263 to 1,555 s each on 16 vCPUs (AMD EPYC, Intel Xeon).", "HSE06 levels in VASP, 4 runs (98 to 102 atoms): 168 to 308 s each on 16 vCPUs (AMD EPYC, Intel Xeon).", "r²SCAN optical spectrum in VASP, 4 runs (98 to 102 atoms): 685 to 1,333 s each on 16 vCPUs (AMD EPYC, Intel Xeon).", "r²SCAN+rVV10 elastic constants in VASP, with no result: 1,110 s on 16 vCPUs (AMD EPYC)."]}